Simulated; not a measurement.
{"formula": "Cs2NiBr5", "space_group": "I4mm", "property": "refractive index and optical absorption", "method": {"name": "r²SCAN+U+rVV10 by independent particles, moved to HSE06's gap, without excitons, local fields, phonons or spin–orbit coupling", "program": "dft", "known_error": "We have no test on magnets, and in our tests on 54 other crystals with direct gaps over 1.2 eV, it missed the refractive index measured below the gap by 3% on average."}, "notes": ["HSE06 can hold up moments and open a false gap in a compound that is really a metal, as many with one d electron or a mixed valence are.", "The onsets share the error of HSE06's gap. In our tests on 44 magnetic insulators of 3d metals, HSE06 missed the measured gap, mostly an edge of absorption, by 0.7 eV on average, and was usually too wide.", "Coordinates of k are in the reciprocal axes of the conventional cell.", "The remaining notes are on the crystal's structure and ground state.", "In our tests on five chlorides and bromides, the gap in r²SCAN with a U was up to 1.5 eV too narrow.", "r²SCAN+U+rVV10 can choose the wrong magnetic order, or give one to a crystal that really has none."], "caution": "Some of these results are doubtful; see the notes after them.", "values": {"refractive_index_at_long_wavelengths": 2.47, "electronic_permittivity": 6.13, "refractive_index_at_589_nm": 1.37, "refractive_index_at_589_nm_by_polarisation": {"across c": 1.24, "along c": 1.61}, "birefringence_at_long_wavelengths": 0.604, "birefringence_at_589_nm": 0.374, "abbe_number": null, "onset_of_direct_absorption_at_1_per_μm_eV": 0.98, "onset_above_band_gap_eV": 0.13, "onset_of_direct_absorption_at_10_per_μm_eV": 1.08, "direct_absorption_at_589_nm_per_μm": 2.1, "efficiency_of_an_ideal_solar_cell_0.5_μm_thick_by_direct_absorption_percent": 24.3}, "structure": {"cell": {"a": 7.527, "c": 10.152}, "sites": [["Cs", "4b", 0, 0.5, 0], ["Ni", "2a", 0, 0, 0.2149], ["Br", "2a", 0, 0, 0.9721], ["Br", "8c", 0.2239, 0.2239, 0.2514]], "relaxed_in": "r²SCAN+U+rVV10 (U = 2.4 eV on Ni)", "starting_structure": "a calculated one from the Open Quantum Materials Database"}, "ground_state": {"method": "r²SCAN+U+rVV10", "program": "dft", "energy_above_hull_meV_per_atom": 100, "magnetic_order": "ferromagnetic"}, "notes_on_the_results": {"notes": ["Every transition is moved up by 0.53 eV, which makes the least direct gap 0.98 eV, as in HSE06. The band gap in HSE06 is 0.85 eV, and without phonons nothing is absorbed between the two.", "The transition across r²SCAN+U+rVV10's least direct gap, at the zone-boundary point k = (0.5, 0.5, 0), is weak: its Kane energy 2|p|²/m is 0.22 eV, as a mean over polarisations (0.33 across c and 0.00 along c). No transition at that point up to 3.0 eV higher has a mean Kane energy of 1 eV. But absorption is strong just above that gap, so the transition across the least direct gap doesn't describe the edge.", "The polarisations' onsets lie close together: their spread, from where one reaches 1 per μm to where all do, is 0.07 eV.", "Up to 8 eV, the mean ε₂, smoothed by 0.1 eV, has 5 peaks, of which the lowest in energy and the most prominent are 11 at 1.2 eV, 0.46 at 2.3 eV, 2.3 at 3.4 eV and 1.2 at 4.9 eV.", "Light of 589 nm lies above the direct gap, so the index there is the real part of a complex one, which we haven't tested and which can change fast with the wavelength. The mean index rises by 1.0525 from 656 to 486 nm, for an Abbe number of 0.4, which doesn't count, since the crystal absorbs at or near those wavelengths.", "Sunlight (AM1.5G) offers 52.3 mA/cm² above the band gap of 0.85 eV, of which a film 500 nm thick on a mirror, with no reflection at its front, absorbs 46.8 by direct transitions. With only the radiative loss of a perfect absorber with that gap, a film's efficiency would be 24.3%. That is as uncertain as the absorption near the edge.", "The shift exceeds the gap that it corrects, so the strength of the absorption near the edge is uncertain. Where that absorption is strong, the index is uncertain too, even at long wavelengths. In a magnet one shift for all transitions is crude, and those within an ion's own shell, which colour many such crystals, are missing."]}, "run_times": {"this_property": ["HSE06 single point with band energies, 3 runs (8 atoms, 3×3×3 k-mesh, spin-polarised): from 28 s to 31 s (both of those: bands at 5 k-points) on 16 vCPUs (AMD EPYC), summing to 87 s.", "PBEsol+U single point, 2 runs (8 atoms, 2×2×2 k-mesh, spin-polarised): 6 s each on 4 vCPUs (AMD EPYC).", "PBEsol+U search for the lowest filling of the orbitals (8 atoms, 2×2×2 k-mesh, spin-polarised, light settings): 5 s on 4 vCPUs (AMD EPYC).", "r²SCAN+U+rVV10 single point with independent-particle optics (8 atoms, 256 k-points, 91 bands, k·p interpolation between the k-points, spin-polarised): 43 s on 16 vCPUs (AMD EPYC).", "r²SCAN+U+rVV10 single point with independent-particle optics (8 atoms, 256 k-points, 1 k-point for the optics, 17 empty bands, spin-polarised): 43 s on 16 vCPUs (AMD EPYC).", "Together these used 47 vCPU-minutes."]}}